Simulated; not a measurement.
{"formula": "Ag2CdSnS4", "space_group": "Pmn2_1", "property": "spin–orbit splittings at the band edges", "method": {"name": "r²SCAN with spin–orbit coupling", "program": "dft", "known_error": "In our tests on 11 semiconductors with no atom heavier than tellurium, r²SCAN's split-off energies were typically 5% under the measured ones (in Carrier and Wei, arXiv:cond-mat/0403409), while its gaps are usually too narrow, and its spin splittings have had only one test against measurement (Sakano et al., arXiv:1205.3005)."}, "notes": ["The bands, and so the gap, were made self-consistent with spin–orbit coupling, with no atom moved.", "The remaining notes are on the crystal's structure and ground state.", "r²SCAN+rVV10 puts Cu's and Ag's filled d levels too high, so such a compound's gap is typically 0.6 to 1.1 eV too narrow, and can close."], "caution": "Some of these results are doubtful; see the notes after them.", "structure": {"cell": {"a": 7.993, "b": 7.169, "c": 6.752}, "sites": [["Ag", "4b", 0.2461, 0.1727, 0], ["Cd", "2a", 0, 0.3463, 0.4821], ["Sn", "2a", 0, 0.6691, 0.9857], ["S", "2a", 0, 0.3555, 0.8596], ["S", "2a", 0, 0.6725, 0.3424], ["S", "4b", 0.2433, 0.838, 0.8715]], "relaxed_in": "r²SCAN+rVV10", "starting_structure": "a calculated one from the Open Quantum Materials Database"}, "values": {"r²SCAN_gap_without_the_coupling_eV": 0.76, "r²SCAN_gap_with_the_coupling_eV": 0.75, "valence_top_at": "Γ", "conduction_bottom_at": "Γ", "valence_spin_splitting_meV": 0, "valence_spin_splitting_coefficient_α_eV_Å": 0.06, "conduction_spin_splitting_meV": 0, "conduction_spin_splitting_coefficient_α_eV_Å": 0.08}, "ground_state": {"method": "r²SCAN+rVV10", "program": "dft", "energy_above_hull_meV_per_atom": 8, "magnetic_order": "none"}, "notes_on_the_results": {"notes": ["r²SCAN's gap with the coupling, 0.75 eV, is well under HSE06's with spin–orbit coupling, 1.41, which can make the spin splittings many times too large.", "Without the coupling, neither edge is a threefold level that lies clear of the other bands, so no split-off energy is given.", "Spins at the valence edge: the band's two branches lie within 1 meV of each other. Near Γ they part by 2αk, with a linear coefficient α of 0.06 eV Å along [0 1 0], under 0.05 along [1 0 0], and next to nothing at right angles to both. The spins mix Rashba's pattern with Dresselhaus's. Their component along any one axis makes up at most 88% of their squared length, with each direction of k weighted by its splitting squared. Rashba's pattern makes up 83% of the spins' squared length, with the same weights.", "Spins at the conduction edge: the band's two branches lie within 1 meV of each other. Near Γ they part by 2αk, with a linear coefficient α of 0.08 eV Å along [1 0 0] and next to nothing across it. The spins keep mostly to one axis, along [0 1 0]. Their component along it makes up 98% of their squared length, with each direction of k weighted by its splitting squared. Rashba's pattern makes up 35% of the spins' squared length, with the same weights."]}, "run_times": {"this_property": ["r²SCAN single point, 2 runs (16 atoms): 20 s (36 k-points) and 34 s (96 k-points) on 4 vCPUs (AMD EPYC).", "r²SCAN single point with band energies (16 atoms, 72 k-points, bands at 93 k-points): 33 s on 16 vCPUs (AMD EPYC).", "r²SCAN single point with band energies (16 atoms, 72 k-points, bands at 4 k-points): 25 s on 4 vCPUs (AMD EPYC).", "r²SCAN+SOC single point with band energies (16 atoms, 48 k-points, with a search for the band edges over many further k-points): 2.5 min on 16 vCPUs (AMD EPYC).", "Together these used 54 vCPU-minutes."]}}